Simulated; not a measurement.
{"formula": "Ba3Mn3N5", "space_group": "P-1", "property": "Bader charges", "method": {"name": "r²SCAN, with Bader's analysis of the density", "program": "our DFT code", "known_error": "In our tests on over 100 crystals, our DFT code's and VASP's mean charges of an element differed by 0.01 e in the median, and by about 0.3 e at most, in perchlorates, where our DFT code's match a calculation with all the electrons."}, "notes": ["Sites are numbered by element in the order of the structure's list, and are given only where an element's atoms differ by 0.05 e or more.", "A Bader charge is not an oxidation state: in a salt it's usually smaller, and in an alloy it also counts how the atoms share the space.", "Our own script averages the atoms' charges, and gives any maximum of the density on a bond between two like atoms of a non-metal or metalloid to those atoms.", "The remaining notes are on the crystal's structure and ground state.", "r²SCAN can choose the wrong magnetic order, or give one to a crystal that really has none."], "caution": "The crystal's structure or ground state is in some doubt; see the notes after the results.", "values": {"mean_charges_e": {"Ba": 1.34, "Mn": 1.17, "N": -1.51}, "charges_of_unlike_sites_e": {"Mn1": 1.18, "Mn2": 1.4, "Mn3": 0.95, "N1": -1.57, "N2": -1.61, "N3": -1.43, "N4": -1.46, "N5": -1.48}, "mean_basin_volumes_Å3": {"Ba": 25.3, "Mn": 11.2, "N": 15.6}}, "structure": {"cell": {"a": 5.923, "b": 8.029, "c": 8.866, "alpha": 103.99, "beta": 105.7, "gamma": 102.61}, "sites": [["Ba", "2i", 0.1714, 0.3678, 0.3833], ["Ba", "2i", 0.2041, 0.2246, 0.733], ["Ba", "2i", 0.2548, 0.9189, 0.1104], ["Mn", "2i", 0.2024, 0.4885, 0.0905], ["Mn", "2i", 0.4001, 0.8392, 0.4876], ["Mn", "2i", 0.415, 0.6758, 0.8258], ["N", "2i", 0.1752, 0.5759, 0.8959], ["N", "2i", 0.2604, 0.2447, 0.0562], ["N", "2i", 0.2751, 0.0213, 0.4424], ["N", "2i", 0.3477, 0.6689, 0.3079], ["N", "2i", 0.3338, 0.7467, 0.6486]], "relaxed_in": "r²SCAN", "starting_structure": "a calculated one from the Alexandria database"}, "ground_state": {"method": "r²SCAN", "program": "our DFT code", "energy_above_hull_meV_per_atom": 62, "magnetic_order": "antiferromagnetic"}, "notes_on_the_results": {"notes": ["The remaining notes are on the crystal's structure and ground state.", "Calculated moments can open a gap as narrow as this crystal's in one that is really a metal, as r²SCAN's do in TaSe₂, though a real gap may also be wider."]}, "run_times": {"this_property": ["Our DFT code, r²SCAN single point with Bader charges (44 atoms, 60 k-points, spin-polarised): 3.2 min on 16 vCPUs (AMD EPYC)."]}}